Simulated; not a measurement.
{"formula": "Ba2GaSbO", "space_group": "P2_1/m", "property": "large polarons", "method": {"name": "r²SCAN+rVV10, by Fröhlich's model and Feynman's solution of it, from the band masses, the Born charges and the vibrations at Γ, with the response to a field in r²SCAN", "program": "dft", "known_error": "In our tests on six simple semiconductors and halides, the electrons' coupling lay within 20% of the value that follows from measurements in five (listed by Devreese, arXiv:cond-mat/0004497) and was half of it in CuCl (whose measured phonon we took from memory), and holes, edges of d or f bands and compounds of Pb, Bi or Po weren't tested."}, "notes": ["Spin–orbit coupling is left out. Where an edge is made of the levels of Sb, other than s levels, it can change that carrier's mass severalfold, and the other values change with the mass.", "Masses are in electron masses, at the polar phonons' energy from each band edge, and α is the Fröhlich coupling. The model leaves out short-range forces, which can trap a carrier whatever its α.", "Here k is in the reciprocal vectors of the cell that is given."], "caution": "Some of these results are doubtful; see the notes after them.", "values": {"electron_frohlich_coupling": 0.61, "electron_polaron_binding_meV": 14, "electron_polaron_mass_m_e": 0.24, "hole_frohlich_coupling": 0.945, "hole_polaron_binding_meV": 21, "hole_polaron_mass_m_e": 0.58, "mean_longitudinal_polar_phonon_meV": 22}, "structure": {"cell": {"a": 6.807, "b": 4.539, "c": 9.98, "beta": 104.46}, "sites": [["Ba", "2e", 0.1864, 0.25, 0.4088], ["Ba", "2e", 0.7045, 0.25, 0.9135], ["Ga", "2e", 0.649, 0.25, 0.3235], ["Sb", "2e", 0.1736, 0.25, 0.7881], ["O", "2e", 0.3729, 0.25, 0.2205]], "relaxed_in": "r²SCAN+rVV10", "starting_structure": "a calculated one from the Alexandria database"}, "ground_state": {"method": "r²SCAN+rVV10", "program": "dft", "energy_above_hull_meV_per_atom": 60, "magnetic_order": "none"}, "notes_on_the_results": {"notes": ["ε∞ is 9.80 and ε₀ is 18.2, and 1/ε∞ − 1/ε₀, as a mean over directions, is 0.0475. The longitudinal polar modes that screen most lie between 12 and 61 meV. One mean stands for them only roughly.", "Electrons, at the zone-boundary point k = (0.5, 0, −0.5): the conductivity mass is 0.21, and α uses ⟨√m⟩² = 0.24. Summed over the polar modes, α is 0.61, and with a mean phonon of 23 meV the length √(ħ/2mω) is 26.3 Å. The polaron is bound by 14.0 meV, and its mass is 0.24. With the band's anisotropy, the coupling is taken to add to the polaron's mass as α = 0.70 would in a round band. By direction and band, the masses run from about 0.13 to 0.83 or more, so one mass stands for them only roughly.", "Holes, at a point near k = (0.5, 0.12, −0.01): the conductivity mass is 0.47, and α uses ⟨√m⟩² = 0.58. Summed over the polar modes, α is 0.95, and with a mean phonon of 22 meV the length √(ħ/2mω) is 17.3 Å. The polaron is bound by 21.0 meV, and its mass is 0.58. With the band's anisotropy, the coupling is taken to add to the polaron's mass as α = 1.21 would in a round band. By direction and band, the masses run from about 0.28 to 3.3 or more, so one mass stands for them only roughly.", "With so narrow a calculated gap, ε∞ and a light band's mass can be far off, and the polarons' values with them.", "The remaining notes are on the crystal's structure and ground state.", "In r²SCAN+rVV10, a gap as narrow as this crystal's is often half the real one, or less."]}, "run_times": {"this_property": ["r²SCAN+rVV10 finite-difference Γ-point phonons with their ground state (10 atoms, 120 k-points): 2.4 min on 16 vCPUs (Intel Xeon).", "r²SCAN DFPT permittivity and Born charges with their ground state (10 atoms, 120 k-points, further k-points of its own for the field's response): 89 s on 16 vCPUs (AMD EPYC).", "r²SCAN+rVV10 single point with band energies, 2 runs (10 atoms, 80 k-points): 13 s (bands at 105 k-points) and 17 s (bands at 392 k-points) on 16 vCPUs.", "Together these used 71 vCPU-minutes."]}}